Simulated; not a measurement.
{"formula": "CuSe6Br2", "space_group": "P-1", "property": "electric field gradients and quadrupole couplings", "method": {"name": "r²SCAN+rVV10", "program": "dft", "known_error": "In our tests on 74 crystals, none a known magnet or with a U, 83 quadrupole couplings lay typically 10% from the measured ones, but small ones can be far off, and in four salts with nearly degenerate d orbitals Fe's Mössbauer splittings were mostly 1.6 to 3 times too large."}, "notes": ["The gradients are for atoms at rest. Vzz is the tensor's principal value of largest size. A coupling is the size of eQVzz/h, for the isotope's tabulated quadrupole moment Q (Stone, IAEA, INDC(NDS)-0833, 2021). A site's number counts its element's sites in the structure's order.", "The gradients are those of the magnetic state, whose order, uneven filling of the orbitals or slight distortion can give a site a gradient or an asymmetry that the structure's symmetry forbids. Where it makes a site's atoms differ, the largest is given. An NQR line leaves out the hyperfine field of that order, which would split it.", "The remaining notes are on the crystal's structure and ground state.", "r²SCAN binds monovalent Cu in halides too weakly against divalent Cu and the metal, by 0.3 to 0.5 eV for each Cu atom in our tests against measurement. So it makes the real CuCl, CuBr and CuI unstable, and halides with less Cu too stable.", "Without a U, the gap in r²SCAN+rVV10 of a compound with moments on an open d shell can be several times too narrow.", "r²SCAN+rVV10 can choose the wrong magnetic order, or give one to a crystal that really has none."], "structure": {"cell": {"a": 4.142, "b": 7.721, "c": 7.976, "alpha": 66.62, "beta": 88.51, "gamma": 83.26}, "sites": [["Cu", "1a", 0, 0, 0], ["Se", "2i", 0.087, 0.5177, 0.7646], ["Se", "2i", 0.1517, 0.7265, 0.2827], ["Se", "2i", 0.1649, 0.2226, 0.4834], ["Br", "2i", 0.4319, 0.8519, 0.8693]], "relaxed_in": "r²SCAN+rVV10", "starting_structure": "a calculated one, made by putting other elements into a structure from the Materials Project or the Crystallography Open Database and relaxing it with the learned potential PET-OMat"}, "values": {"sites": {"Cu": {"Vzz_1e21_V_per_m2": -6.21, "asymmetry": 0.25, "Vzz_axis": "at 86° to its shortest bond (to Se)", "isotope": "63Cu", "quadrupole_coupling_size_MHz": 33.0, "highest_NQR_line_MHz": 16.7}, "Se1": {"Vzz_1e21_V_per_m2": -64.3, "asymmetry": 0.27}, "Se2": {"Vzz_1e21_V_per_m2": -43.0, "asymmetry": 0.33}, "Se3": {"Vzz_1e21_V_per_m2": -64.0, "asymmetry": 0.27}, "Br": {"Vzz_1e21_V_per_m2": 24.2, "asymmetry": 0.14, "isotope": "79Br", "quadrupole_coupling_size_MHz": 180, "highest_NQR_line_MHz": 90.5}}}, "ground_state": {"method": "r²SCAN+rVV10", "program": "dft", "energy_above_hull_meV_per_atom": 9, "magnetic_order": "antiferromagnetic"}, "notes_on_the_results": {"notes": ["By Löwdin's projections, Cu's d orbitals hold 9.58 electrons, and dxy + dx²−y² − (dxz + dyz)/2 − dz² is −0.35, with z along the axis of Vzz. These counts move charge from anions to cations, so they compare only between sites with like neighbours, and to about 0.03 electron. A positive imbalance makes Vzz more positive, but uneven p orbitals, which aren't counted, often outweigh it."]}, "run_times": {"this_property": ["r²SCAN+rVV10 single point with electric field gradients (18 atoms, 96 k-points, spin-polarised): 60 s on 16 vCPUs (Intel Xeon).", "r²SCAN+rVV10 single point (18 atoms, 96 k-points, spin-polarised): 1.8 min on 16 vCPUs (Intel Xeon).", "Together these used 45 vCPU-minutes."]}}